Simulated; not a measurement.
{"formula": "TaFe2Al5", "space_group": "I4/mmm", "property": "magnetic ordering temperature, exchange couplings and magnons", "method": {"name": "r²SCAN linear response, with a classical Monte Carlo", "program": "The DFT code and UppASD 6.0.2"}, "notes": ["The spins are turned slightly, with all the electrons free to relax, and the energy is mapped on E = −Σ J e·e over pairs of unit vectors, so a positive J favours parallel spins.", "The model leaves out anisotropy, which can hold a collinear order against a small gain.", "The Curie–Weiss temperature is much rougher than an ordering temperature, and can have the wrong sign where couplings compete.", "A coupling's neighbours are the number of such pairs that an atom of its first site has, on average.", "The values leave out spin–orbit coupling.", "The remaining notes are on the crystal's structure and ground state.", "r²SCAN puts the magnetic metals Cr, Fe and Co too low in energy beside many of their compounds, so one that has been made can seem unstable, most of all where that element is among its competing phases.", "r²SCAN can give a metal moments that are too large, or that the real one lacks, and can choose the wrong order."], "caution": "Some of these results are doubtful; see the notes after them.", "values": {"neel_temperature_K": null, "mean_field_temperature_K": null, "curie_weiss_temperature_K": 44, "model_keeps_the_order": false, "magnon_bandwidth_meV": null, "mean_spins_with_what_they_induce_μB": {"Fe": 1.83}, "chief_couplings": [{"pair": "Fe–Fe", "distance_Å": 2.75, "neighbours": 2, "spins": "parallel", "J_meV": 54.8}, {"pair": "Fe–Fe", "distance_Å": 2.75, "neighbours": 2, "spins": "opposed", "J_meV": -25.7}, {"pair": "Fe–Fe", "distance_Å": 3.89, "neighbours": 4, "spins": "opposed", "J_meV": -3.9}, {"pair": "Fe–Fe", "distance_Å": 5.49, "neighbours": 2, "spins": "parallel", "J_meV": -8.7}, {"pair": "Fe–Fe", "distance_Å": 5.49, "neighbours": 2, "spins": "parallel", "J_meV": 2.1}, {"pair": "Fe–Fe", "distance_Å": 6.14, "neighbours": 4, "spins": "parallel", "J_meV": -5.0}, {"pair": "Fe–Fe", "distance_Å": 6.14, "neighbours": 4, "spins": "opposed", "J_meV": -3.6}, {"pair": "Fe–Fe", "distance_Å": 7.37, "neighbours": 1, "spins": "parallel", "J_meV": -3.8}, {"pair": "Fe–Fe", "distance_Å": 7.95, "neighbours": 4, "spins": "opposed", "J_meV": -1.7}, {"pair": "Fe–Fe", "distance_Å": 7.95, "neighbours": 4, "spins": "parallel", "J_meV": 0.3}, {"pair": "Fe–Fe", "distance_Å": 8.69, "neighbours": 4, "spins": "opposed", "J_meV": 2.1}, {"pair": "Fe–Fe", "distance_Å": 8.69, "neighbours": 4, "spins": "opposed", "J_meV": -1.3}]}, "structure": {"cell": {"a": 3.885, "c": 14.912}, "sites": [["Ta", "2a", 0, 0, 0], ["Fe", "4e", 0, 0, 0.247], ["Al", "2b", 0, 0, 0.5], ["Al", "8g", 0, 0.5, 0.1403]], "relaxed_in": "r²SCAN", "starting_structure": "a calculated one from the Alexandria database"}, "ground_state": {"method": "r²SCAN", "program": "dft", "energy_above_hull_meV_per_atom": 60, "magnetic_order": "antiferromagnetic", "kind_of_order_is_decided_in_this_method": false}, "notes_on_the_results": {"notes": ["In this calculation it is a metal.", "All of one atom's couplings add up to: Fe +177 meV. In such a sum each counts as positive where it favours this order. The model fades them out between 12 and 24 Å, and each sum is of the faded ones, though the chief couplings are given whole. Pairs that the crystal's symmetry relates have different couplings in this order, which no Heisenberg model on a rigid lattice would give. One cause may be that the order strains the cell, so that the pairs' lengths differ from those listed by up to 0.09 Å. The couplings are therefore averaged for all but the magnons, and then add up to: Fe +1.10 meV. In the model, parallel spins lie 5.2 meV per spin below this order, with the structure held.", "Cooled in UppASD, the model ends in a spiral or canted state, 26 meV per spin below this order. That gain is 97.9% of the cooled state's energy. In that state the Fe–Fe pairs at 2.75 Å that are opposed in this order have a mean cosine of 0.00, and the Fe–Fe pairs at 6.14 Å that are parallel in this order have a mean cosine of −1.00.", "In a classical Monte Carlo (UppASD) the cooled state orders at 101 K, against 205 K in mean field. Since that state isn't the collinear order that was calculated, neither of its temperatures is given as a value. Couplings from small turns may not hold so far from the calculated order, so they suggest only that turning some spins would lower it. In one direction its order has next to no stiffness, since its layers or chains are hardly coupled or since couplings cancel, and a lone layer or chain of such spins never quite orders. So the Monte Carlo's figure is only an estimate: the temperature at which the order spreads across the finite sample that was simulated, or across one of its layers. Whether and where the real crystal orders would depend on its anisotropy and on quantum fluctuations, which are left out.", "The response is on a k-mesh of 540 points, with a smearing of 0.1 eV.", "A metal's distant couplings converge slowly. In our test on 142 metals of up to 16 atoms, by the force theorem, a k-mesh 1.5 times as fine, with the couplings faded out by 36 Å, changed the mean-field temperature by a median 1%. It changed those stiffnesses and magnon speeds that we would give as values by a median 3%, and one in ten by over 14%, and it reversed the order's stability against small turns in 9 of the metals.", "The remaining notes are on the crystal's structure and ground state.", "The magnetic order is undecided, since the lowest states are too close to rank with confidence.", "In its magnetic order, a distortion strains the crystal by up to 1.2%, which is averaged out in the structure that is given."]}, "run_times": {"this_property": ["r²SCAN single point (16 atoms, 75 k-points, spin-polarised, light settings): 9 s on 4 vCPUs (Intel Xeon).", "r²SCAN single point with exchange couplings (16 atoms, 540 k-points, spin-polarised): 9.9 min on 16 vCPUs (Intel Xeon).", "UppASD, classical Heisenberg Monte Carlo temperature scan with the model's ground state and spin waves (4 spins and 2,060 couplings per cell, supercells of some thousands of spins): 33 min on 2 vCPUs (AMD EPYC).", "Together these used 3.8 vCPU-hours."]}}